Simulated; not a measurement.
{"formula": "Mg2Cu3Si", "space_group": "P6_3/mmc", "property": "surface energy and work function", "of": {"face": "(0 0 0 1)", "terminations": ["half a plane of Mg, with Si at 0.47 Å beneath it as cut", "half a plane of Mg, with 3 Cu at 1.48 Å beneath it as cut"]}, "method": {"name": "r²SCAN on a slab", "program": "dft", "known_error": "In our r²SCAN tests, work functions were 0.2 eV too low on average and up to 0.7 (37 faces of 16 crystals), and five elements' mean surface energies within 21% of measurement; compounds' are untested."}, "notes": ["The surface stress is rough: in our test on one face of a metal, it went from 0.8 to 1.9 N/m with the mesh and the thickness.", "The cut leaves half of one plane on each side, and a face that ends in a whole plane can have very different values.", "The cut breaks 35.0 Mg–Cu (2.81 to 2.90 Å), 14.0 Cu–Si (2.44 Å), 9.3 Mg–Mg (2.96 to 3.03 Å) and 7.0 Mg–Si (2.91 Å) bonds per nm², for the two new faces together.", "The slab's two sides differ, so its energy and stress are their means, and any pair of numbers is in the order of the terminations.", "The slab is bare and stoichiometric. A learned potential (PET-OMat) chose its cut and starting positions, from which r²SCAN relaxed it, with its middle held. A reconstruction may have been missed, and no other thickness was tried."], "values": {"mean_surface_energy_J_per_m2": 1.51, "work_function_eV": [4.17, 3.76], "mean_tensile_surface_stress_averaged_over_directions_N_per_m": 1.1, "outer_atoms_move_out_from_slab_middle_A": [{"Mg": -0.12}, {"Mg": -0.22}]}, "structure": {"cell": {"a": 4.977, "c": 7.821}, "sites": [["Mg", "4f", "1/3", "2/3", 0.0607], ["Cu", "6h", 0.8316, 0.6632, 0.25], ["Si", "2a", 0, 0, 0]], "relaxed_in": "r²SCAN", "starting_structure": "a calculated one from the Materials Project", "slab": {"atoms": 48, "thickness_A": 15.6, "surface_cell": {"a": 4.98, "b": 8.62, "gamma": 90.0}}}, "ground_state": {"method": "r²SCAN", "program": "dft", "energy_above_hull_meV_per_atom": 0, "magnetic_order": "none"}, "notes_on_the_results": {"notes": ["Another cut of this face gives 1.51 J/m², as the mean of its two sides."]}, "run_times": {"this_property": ["The learned potential PET-OMat, first guess at the structure, which DFT may not use (12 atoms): 13 s on 4 vCPUs (AMD EPYC).", "The learned potential PET-OMat, screening and relaxations of candidate slabs, 4 runs (at most 112 atoms): from 69 s (1 face) to 2.6 min (12 faces) on 16 vCPUs, summing to 6.6 min.", "r²SCAN relaxation in a fixed cell, 2 runs (cell with vacuum, 4 steps): 31 s (24 atoms, 64 k-points) and 39 s (36 atoms, 40 k-points) on 4 vCPUs (AMD EPYC 9R45).", "r²SCAN relaxation in a fixed cell, 4 runs (cell with vacuum): from 63 s (36 atoms, 32 k-points, 4 steps) to 2.2 min (72 atoms, 16 k-points, 4 steps) on 16 vCPUs (AMD EPYC), summing to 6.7 min.", "r²SCAN single point, 6 runs: from 17 s (12 atoms, 1,089 k-points) to 4.0 min (24 atoms, 648 k-points) on 4 vCPUs (AMD EPYC), summing to 9.2 min.", "r²SCAN single point, 5 runs: from 30 s (24 atoms, 693 k-points) to 2.9 min (72 atoms, 36 k-points, cell with vacuum) on 16 vCPUs (AMD EPYC), summing to 8.5 min.", "Together these used 6.5 vCPU-hours.", "These runs were for 6 cuts of its faces together."]}}